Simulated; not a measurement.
{"formula": "SrPdSi", "space_group": "P2_1/c", "property": "orbital make-up of the electronic states", "method": {"name": "r²SCAN, with Löwdin's projections of the states", "program": "our DFT code", "known_error": "In our tests on 61 crystals, our DFT code and VASP agreed within 0.05 eV on a centre and 1 point on a share nine times in ten, but another choice of orbitals often changes a share by 10 to 60% of itself, and typically moves a centre by 0.1 eV, or by 0.3 for an early metal's d and 0.7 for a metal's p."}, "notes": ["Our DFT code projects the states on free atoms' orbitals, made orthogonal by Löwdin's method, and our own script averages over energy, so counts and shares are approximate.", "A shell's centre is the mean energy of the middle 80% of its filled states, over all its element's atoms, and its marks are the means around their 10% and 90% points. Its count includes its share of the bonds, so a formally empty shell has one too.", "Energies are from the Fermi level, and states are counted down to −12 eV, or −17 for Si 3p. A shell may have gaps between its marks, so its centre is a mean and needn't be a level. Weight in a distant band can pull a mark far out, and the centre too.", "Densities of states are of both spins, and are converged to about 5%, except beside narrow peaks and in dips. Those at the Fermi level are averaged over about 0.1 eV, so beside a steep edge they take in its tail.", "The rest of the states lies in shells that aren't named, such as most elements' outer s, or in no orbital, as between the atoms. Most metals' empty p shells aren't projected on, so their neighbours' counts and shares take in part of that weight.", "The empty d shell of Sr is projected on for the shares, and not for the counts.", "The d shell of Sr is wide enough to take in part of the neighbours' states, so its weight at the Fermi level can be too high."], "values": {"filled_shells": {"Pd 4d": {"electrons_per_atom": 9.4, "centre_eV": -3.78, "lower_mark_eV": -5.2, "upper_mark_eV": -2.6}, "Si 3p": {"electrons_per_atom": 3.3, "centre_eV": -2.52, "lower_mark_eV": -4.9, "upper_mark_eV": -0.6}}, "states_at_the_fermi_level_per_eV_per_atom": 0.26, "mean_states_per_eV_per_atom_in_ranges_from_the_fermi_level": {"−1.5 to 0 eV": 0.46, "−0.3 to 0 eV": 0.28, "0 to 0.3 eV": 0.28, "0 to 1.5 eV": 0.44}, "shares_at_the_fermi_level_percent": {"Si 3p": 41, "Sr 4d": 28, "Pd 4d": 16, "the rest": 14}, "states_at_the_fermi_level_per_eV_per_atom_of_its_element": {"Sr 4d": 0.22, "Pd 4d": 0.13, "Si 3p": 0.32}}, "structure": {"cell": {"a": 6.338, "b": 6.335, "c": 7.809, "beta": 118.25}, "sites": [["Sr", "4e", 0.1938, 0.1384, 0.3812], ["Pd", "4e", 0.3898, 0.6036, 0.3162], ["Si", "4e", 0.2773, 0.6409, 0.5683]], "relaxed_in": "r²SCAN", "starting_structure": "a calculated one from the Alexandria database"}, "ground_state": {"method": "r²SCAN", "program": "our DFT code", "energy_above_hull_meV_per_atom": 32, "magnetic_order": "none"}, "notes_on_the_results": {"notes": ["Within 1.5 eV of the Fermi level the density of states, per eV and atom and averaged over about 0.1 eV, is highest (0.70) at −1.20 eV. Within 1.5 eV of the Fermi level it is lowest (0.26) at the Fermi level.", "The remaining notes are on the crystal's structure and ground state.", "The crystal lies 32 meV per atom above another structure of this formula, one from the Materials Project in space group P2_13."]}, "run_times": {"this_property": ["Our DFT code, r²SCAN single point with density of states, 2 runs (12 atoms, 180 k-points, 1,210-point k-mesh for the density of states): 37 to 40 s each on 16 vCPUs (AMD EPYC).", "Of these, the runs added for the analysis of the shells (methods run: r²SCAN) used 9.9 vCPU-minutes.", "Of these, the runs added for the analysis of the Fermi level (methods run: r²SCAN) used 11 vCPU-minutes.", "A calculation may also rest on runs that weren't added for it."]}}